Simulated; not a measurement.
{"formula": "Ti2CuIn", "space_group": "P4/mmm", "property": "orbital make-up of the electronic states", "method": {"name": "r²SCAN, with Löwdin's projections of the states", "program": "our DFT code", "known_error": "In our tests on 61 crystals, our DFT code and VASP agreed within 0.05 eV on a centre and 1 point on a share nine times in ten, but another choice of orbitals often changes a share by 10 to 60% of itself, and typically moves a centre by 0.1 eV, or by 0.3 for an early metal's d and 0.7 for a metal's p."}, "notes": ["Our DFT code projects the states on free atoms' orbitals, made orthogonal by Löwdin's method, and our own script averages over energy, so counts and shares are approximate.", "A shell's centre is the mean energy of the middle 80% of its filled states, over all its element's atoms, and its marks are the means around their 10% and 90% points. Its count includes its share of the bonds, so a formally empty shell has one too.", "Energies are from the Fermi level, and states are counted down to −12 eV, or −17 for Ti 3d, In 5s and In 5p. A shell may have gaps between its marks, so its centre is a mean and needn't be a level. Weight in a distant band can pull a mark far out, and the centre too.", "Densities of states are of both spins, and are converged to about 5%, except beside narrow peaks and in dips. Those at the Fermi level are averaged over about 0.1 eV, so beside a steep edge they take in its tail.", "The rest of the states lies in shells that aren't named, such as most elements' outer s, or in no orbital, as between the atoms. Most metals' empty p shells aren't projected on, so their neighbours' counts and shares take in part of that weight.", "These states are calculated without spin–orbit coupling, which would split In 5p.", "The remaining notes are on the crystal's structure and ground state.", "r²SCAN can give a metal moments that are too large, or that the real one lacks, and can choose the wrong order."], "caution": "The crystal's structure or ground state is in some doubt; see the notes after the results.", "values": {"filled_shells": {"Ti 3d": {"electrons_per_atom": 2.9, "centre_eV": -1.47, "lower_mark_eV": -4.0, "upper_mark_eV": -0.2}, "Cu 3d": {"electrons_per_atom": 9.6, "centre_eV": -3.3, "lower_mark_eV": -3.9, "upper_mark_eV": -2.3}, "In 5s": {"electrons_per_atom": 1.1, "centre_eV": -6.32, "lower_mark_eV": -9.3, "upper_mark_eV": -2.6}, "In 5p": {"electrons_per_atom": 2.5, "centre_eV": -3.24, "lower_mark_eV": -7.4, "upper_mark_eV": -1.0}}, "states_at_the_fermi_level_per_eV_per_atom": 0.6, "mean_states_per_eV_per_atom_in_ranges_from_the_fermi_level": {"−1.5 to 0 eV": 0.84, "−0.3 to 0 eV": 0.95, "0 to 0.3 eV": 0.46, "0 to 1.5 eV": 0.79}, "shares_at_the_fermi_level_percent": {"Ti 3d": 76, "In 5p": 6, "Cu 3d": 5, "In 5s": 1, "the rest": 12}, "states_at_the_fermi_level_per_eV_per_atom_of_its_element": {"Ti 3d": 0.91, "Cu 3d": 0.13, "In 5s": 0.019, "In 5p": 0.15}}, "structure": {"cell": {"a": 2.889, "c": 8.019}, "sites": [["Ti", "2g", 0, 0, 0.2175], ["Cu", "1c", 0.5, 0.5, 0], ["In", "1d", 0.5, 0.5, 0.5]], "relaxed_in": "r²SCAN", "starting_structure": "a calculated one from the Alexandria database"}, "ground_state": {"method": "r²SCAN", "program": "our DFT code", "energy_above_hull_meV_per_atom": 50, "magnetic_order": "antiferromagnetic"}, "notes_on_the_results": {"notes": ["Within 1.5 eV of the Fermi level the density of states, per eV and atom and averaged over about 0.1 eV, is highest (1.40) at +1.15 eV. Within 1.5 eV of the Fermi level it is lowest (0.39) at +0.30 eV.", "The remaining notes are on the crystal's structure and ground state.", "Another structure of this formula, one from Alexandria in space group I4/mmm, lies 13 meV per atom below the crystal."]}, "run_times": {"this_property": ["Our DFT code, r²SCAN single point with density of states (8 atoms, 432 k-points, 2,116-point k-mesh for the density of states, spin-polarised): 11 s on 16 vCPUs (AMD EPYC)."]}}